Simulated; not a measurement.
{"formula": "KCdAu3(CN)6", "space_group": "P312", "property": "refractive index and optical absorption", "method": {"name": "r²SCAN by independent particles, moved to HSE06's gap, without excitons, local fields, phonons or spin–orbit coupling", "program": "dft", "known_error": "In our tests on 54 crystals with direct gaps over 1.2 eV, it missed the refractive index measured below the gap by 3% on average, while Abbe numbers were about a quarter too high, and absorption near the edge was often only half the measured."}, "notes": ["If p, d or f levels of Au form a band edge, spin–orbit coupling mixes them, which can shrink the spread between polarisations.", "The onsets share the error of HSE06's gap. In our tests on 150 semiconductors to which it gave 1 to 4 eV, HSE06 missed the measured gap by 0.3 eV on average, and was up to about 1 eV too narrow in ionic ones.", "The remaining notes are on the crystal's structure and ground state.", "The gap in r²SCAN is typically 20 to 30% too narrow, by our tests.", "With spin–orbit coupling a gap in r²SCAN is usually too narrow, so it needn't be nearer the real one than the gap without."], "caution": "Some of these results are doubtful; see the notes after them.", "values": {"refractive_index_at_long_wavelengths": 1.89, "electronic_permittivity": 3.59, "refractive_index_at_589_nm": 1.99, "refractive_index_at_589_nm_by_polarisation": {"across c": 1.98, "along c": 2.02}, "birefringence_at_long_wavelengths": 0.111, "birefringence_at_589_nm": 0.046, "abbe_number": 9.7, "onset_of_direct_absorption_at_1_per_μm_eV": 2.97, "onset_above_band_gap_eV": 0.0, "onset_of_direct_absorption_at_10_per_μm_eV": 3.15, "direct_absorption_at_589_nm_per_μm": 0, "efficiency_of_an_ideal_solar_cell_0.5_μm_thick_by_direct_absorption_percent": 4.9}, "structure": {"cell": {"a": 6.833, "c": 8.27}, "sites": [["K", "1a", 0, 0, 0], ["Cd", "1c", "1/3", "2/3", 0], ["Au", "3k", 0.8296, 0.1704, 0.5], ["C", "6l", 0.3366, 0.0257, 0.2921], ["N", "6l", 0.0633, 0.392, 0.1707]], "relaxed_in": "r²SCAN", "starting_structure": "a measured one from the Crystallography Open Database"}, "ground_state": {"method": "r²SCAN", "program": "dft", "energy_above_hull_meV_per_atom": 248, "magnetic_order": "none"}, "notes_on_the_results": {"notes": ["Every transition is moved up by 0.57 eV, which makes the least direct gap 2.97 eV, as in HSE06. That is also its band gap.", "The transition across r²SCAN's least direct gap, at Γ, is allowed: its Kane energy 2|p|²/m is 5.08 eV, as a mean over polarisations (7.6 across c and 0.00 along c). That is summed over the 2 transitions within about 0.03 eV of the lowest.", "Some polarisation reaches 1 per μm at 2.97 eV, and at 3.91 eV all of them do, a spread of 0.94 eV. By axis, it is first reached at 2.97 eV across c and 3.91 eV along c.", "Up to 10 eV, the mean ε₂, smoothed by 0.1 eV, has peaks of 3.6 at 4.0 eV, 3.4 at 6.2 eV, 3.6 at 7.3 eV and 3.3 at 8.0 eV.", "Sunlight (AM1.5G) offers 2.1 mA/cm² above the band gap of 2.97 eV, of which a film 500 nm thick on a mirror, with no reflection at its front, absorbs 2.0. With only the radiative loss of a perfect absorber with that gap, a film's efficiency would be 4.9%.", "Spin–orbit coupling, which is left out, narrows the least direct gap by 0.30 eV, and may move the onsets by as much. The Abbe number would be lower, with the edge so near to blue light. A solar cell's efficiency could be far from this one."]}, "run_times": {"this_property": ["HSE06 single point with band energies (17 atoms, 48 k-points, bands at 2 k-points): 45 s on 16 vCPUs (AMD EPYC).", "r²SCAN single point with independent-particle optics (17 atoms, 4×4×4 k-mesh, 135 bands, k·p interpolation between the k-points): 82 s on 4 vCPUs (AMD EPYC).", "r²SCAN single point with independent-particle optics (17 atoms, 4×4×4 k-mesh, 1 k-point for the optics, 28 empty bands): 24 s on 4 vCPUs (AMD EPYC).", "Together these used 19 vCPU-minutes."]}}